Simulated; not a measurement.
{"formula": "BaZnH4", "space_group": "I4_1/amd", "property": "effective masses", "method": {"name": "r²SCAN without spin–orbit coupling or phonons, as the bare bands' conductivity masses, averaged over each edge's carriers at 300 K", "program": "The DFT code and BoltzTraP2 26.3.1", "known_error": "In our tests against HSE06 with spin–orbit coupling, r²SCAN's mean masses were 8% off for the electrons of 12 semiconductors and 13% off for the holes of nine, which were mostly too light."}, "notes": ["A carrier's mass is the harmonic mean over directions.", "The distance to the next band is the least at one k-point, among the states within 0.1 eV of the edge.", "Coordinates of k are in the reciprocal axes of the conventional cell.", "The remaining notes are on the crystal's structure and ground state.", "The gap in r²SCAN is typically 20 to 30% too narrow, by our tests."], "caution": "The crystal's structure or ground state is in some doubt; see the notes after the results.", "structure": {"origin_choice": 2, "cell": {"a": 5.032, "c": 13.236}, "sites": [["Ba", "4a", 0, 0.75, 0.125], ["Zn", "4b", 0, 0.25, 0.375], ["H", "16h", 0, 0.0212, 0.6919]], "relaxed_in": "r²SCAN", "starting_structure": "a calculated one, made by putting other elements into a structure from the Materials Project or the Crystallography Open Database and relaxing it with the learned potential PET-OMat"}, "values": {"electron_mass_mₑ": 0.45, "electron_masses_by_direction_mₑ": {"in the ab plane": 0.37, "along c": 0.77}, "electron_density_of_states_mass_mₑ": 0.47, "effective_density_of_conduction_states_at_300_K_per_cm3": 8.1e+18, "conduction_bottom_at": "Γ", "distance_to_the_next_conduction_band_eV": 0.94, "hole_mass_mₑ": 0.72, "hole_masses_by_direction_mₑ": {"in the ab plane": 0.63, "along c": 1.0}, "hole_density_of_states_mass_mₑ": 1.8, "effective_density_of_valence_states_at_300_K_per_cm3": 6.1e+19, "valence_top_at": "near k = (0.26, 0.26, 0.02)", "distance_to_the_next_valence_band_eV": 1.1}, "ground_state": {"method": "r²SCAN", "program": "dft", "energy_above_hull_meV_per_atom": 38, "magnetic_order": "none"}, "notes_on_the_results": {"notes": ["The remaining notes are on the crystal's structure and ground state.", "The crystal lies 38 meV per atom above another structure of this formula, one from Alexandria in space group Pnma."]}, "run_times": {"this_property": ["r²SCAN single point with band energies, 3 runs (12 atoms, 75 k-points): from 6 s (bands at 1 k-point) to 11 s (bands at 49 k-points) on 4 vCPUs (Intel Xeon), summing to 26 s.", "r²SCAN single point with band energies, 4 runs (12 atoms, 75 k-points): from 6 s (bands at 195 k-points) to 11 s (bands at 251 k-points) on 16 vCPUs (Intel Xeon), summing to 33 s.", "BoltzTraP2, band interpolation and Boltzmann transport (12 atoms, 3 bands, 493 irreducible k-points): 16 s on 4 vCPUs (AMD EPYC).", "Together these used 12 vCPU-minutes."]}}